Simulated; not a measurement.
{"formula": "CaAg2ZnF8", "space_group": "P-1", "property": "magnetic ground state among collinear orders", "method": {"name": "r²SCAN", "program": "dft", "known_error": "On insulators without a U in our tests, it told rightly whether a magnet has a net moment or is an antiferromagnet in 124 of 135, missed measured ordered moments by 0.4 μB on average, and gave an order to 9 of 22 that really have none. Its competing phases and elements may have used one too. Put on one zero, their energies agreed within 0.13 meV per atom in nine of ten, but about one magnetic run in fifty ended in another state."}, "notes": ["The moments are spins alone, and a site's is that within a sphere whose radius is about 0.4 of its atom's shortest bond.", "A label such as F2 counts that element's sites, in the structure's order."], "caution": "Some of these results are doubtful; see the notes after them.", "structure": {"cell": {"a": 4.953, "b": 4.991, "c": 6.961, "alpha": 85.97, "beta": 86.69, "gamma": 87.41}, "sites": [["Ag", "2i", 0.4889, 0.4889, 0.2632], ["Ca", "1a", 0, 0, 0], ["Zn", "1b", 0, 0, 0.5], ["F", "2i", 0.1821, 0.8012, 0.732], ["F", "2i", 0.1847, 0.8038, 0.2732], ["F", "2i", 0.2843, 0.267, 0.4855], ["F", "2i", 0.3189, 0.2993, 0.9709]], "relaxed_in": "r²SCAN", "starting_structure": "a calculated one from the Alexandria database"}, "values": {"magnetic_order": "antiferromagnetic", "kind_of_order_is_decided_in_this_method": true, "net_moment_μB_per_formula_unit": 0.0, "site_moments_μB": {"Ag": [0.57, -0.57], "F2": [0.08, -0.08], "F1": [0.08, -0.08], "F3": [0.1, -0.1], "F4": [0.1, -0.1]}, "list_of_orders": [{"order": "the ground state's order (spins opposed in none of the Ag–Ag pairs at 3.31 Å, none at 3.65 Å and half at 4.98 Å)", "energy_meV_per_magnetic_atom": -9.0}, {"order": "spins opposed in all of the Ag–Ag pairs at 3.31 Å, none at 3.65 Å and half at 4.98 Å", "energy_meV_per_magnetic_atom": -8.3}, {"order": "spins opposed in none of the Ag–Ag pairs at 3.31 Å, all at 3.65 Å and half at 4.98 Å", "energy_meV_per_magnetic_atom": -7.2}, {"order": "spins opposed in all of the Ag–Ag pairs at 3.31 Å, all at 3.65 Å and half at 4.98 Å", "energy_meV_per_magnetic_atom": -6.6}, {"order": "parallel spins", "energy_meV_per_magnetic_atom": 0}]}, "ground_state": {"method": "r²SCAN", "program": "dft", "energy_above_hull_meV_per_atom": 57}, "notes_on_the_results": {"notes": ["By their coarse meshes of k-points, the list's energies can be several meV off.", "Spins are parallel out to 3.65 Å, and opposed in all of the Ag–Ag pairs at 4.95 Å and in none at 4.99 Å. The spins form alternating (100) layers, 4.9 Å apart.", "This is the lowest state found from 13 collinear starts. The list's distances and energies, per Ag, are from rougher runs with fewer k-points, on the structure relaxed from parallel spins. With the two compared states relaxed and with the full k-points, this state lies 9.3 meV per Ag below parallel spins. The list leaves out further states, from −6.5 up.", "Without a U, the gap in r²SCAN of a compound with moments on an open d shell can be several times too narrow."]}}